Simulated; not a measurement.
{"series": "W((CH3)3CN)*, on the clean faces of conductors", "what_changes": "the face", "about": "These values are gathered from the members' own records, and the series may have further members that aren't given here. A pair of members is compared in the methods that have both. The methods disagree on it if two put it in opposite orders, each by more than any stated margin, and it's otherwise too close to tell if one is within that margin. Signs are counted likewise. A percentage is null where the mean size is within the margin. Agreement between methods doesn't show that they're right.", "quantities": [{"quantity": "the energy of W(solid) + 4 CH4(g) + NH3(g) → W((CH3)3CN)* + 5 H2(g), in eV", "methods_and_checks": ["Plane-wave PAW DFT. rev-vdW-DF2 made the structures and vibrations, from starts that learned potentials proposed, and r²SCAN+rVV10, optB88-vdW and RPBE are single points on those structures. optB88-vdW is close kin to rev-vdW-DF2, so their agreement shows little, and RPBE has no dispersion, so it binds large fragments too weakly. A star marks what is adsorbed. Each fragment is alone in its cell on a clean face, where a film that grows is crowded and rough. Energies are electronic, with no zero-point energy unless they say so. Against 9 binding energies of H, O and small molecules on Ru, Rh and Ir, derived from measurements, the mean absolute error was 0.33 eV (29% of the mean size) in rev-vdW-DF2, 0.49 (43%) in r²SCAN+rVV10, 0.33 (29%) in optB88-vdW and 0.29 (25%) in RPBE. In rev-vdW-DF2, all of them were too strong. RPBE's error is mostly that of NH₃ and two alkanes, which it binds too weakly or not at all. In rev-vdW-DF2, 7 differences between them of over 0.2 eV (0.61 on average) were 25% off, and 100% had the right sign. So rev-vdW-DF2 missed our pass mark (0.2 eV and 25%, with differences under 50% off and 85% right in sign). Trends between faces are barely tested. No measured case had a halogen, a precursor or a large ligand, or was on Mo or a compound. In all 26 whole reactions that were checked against tabulated enthalpies (of metal halides, carbonyls and RuO₄), all four methods put the way from the gaseous precursor to the film too far uphill, by a mean 1.6 to 1.9 eV a molecule (47% to 57% of the mean size). Their spread doesn't show this error, and how it's shared among the steps is unknown."], "members": [{"member": "W(110)", "note": "It has a ligand that touches its W only by another atom than the usual N, which is 3.53 Å away. It is 0.68 eV higher in rev-vdW-DF2 in the lowest pose found with no bond past the usual limit.", "rev-vdW-DF2": 2.02, "r²SCAN+rVV10": 2.23, "optB88-vdW": 1.9, "RPBE": 3.91}, {"member": "tetragonal WSi₂(112)", "rev-vdW-DF2": 2.31, "r²SCAN+rVV10": 2.67, "optB88-vdW": 2.2, "RPBE": 3.26}], "agreement": {"margin": 0.05, "all methods but RPBE": {"on_each_member's_sign": {"agree": 2, "disagree": 0}, "on_each_pair's_order": {"agree": 1, "disagree": 0}}, "all methods": {"on_each_member's_sign": {"agree": 2, "disagree": 0}, "on_each_pair's_order": {"agree": 0, "disagree": 1}}, "r²SCAN+rVV10 against rev-vdW-DF2": {"on_each_member's_sign": {"agree": 2, "disagree": 0}, "on_each_pair's_order": {"agree": 1, "disagree": 0}, "mean_difference": 0.285, "mean_absolute_difference_as_percent_of_the_mean_size": 13.2, "mean_absolute_difference_in_changes_between_members_as_percent_of_their_mean_size": 51.7}, "optB88-vdW against rev-vdW-DF2": {"on_each_member's_sign": {"agree": 2, "disagree": 0}, "on_each_pair's_order": {"agree": 1, "disagree": 0}, "mean_difference": -0.115, "mean_absolute_difference_as_percent_of_the_mean_size": 5.3, "mean_absolute_difference_in_changes_between_members_as_percent_of_their_mean_size": 3.4}, "RPBE against rev-vdW-DF2": {"on_each_member's_sign": {"agree": 2, "disagree": 0}, "on_each_pair's_order": {"agree": 0, "disagree": 1}, "mean_difference": 1.42, "mean_absolute_difference_as_percent_of_the_mean_size": 65.6, "mean_absolute_difference_in_changes_between_members_as_percent_of_their_mean_size": 324.1}}}]}